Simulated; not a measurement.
{"formula": "Tl3Fe2PaO6", "space_group": "P-3m1", "property": "refractive index and optical absorption", "method": {"name": "r²SCAN+U by independent particles, moved to HSE06's gap, without excitons, local fields, phonons or spin–orbit coupling", "program": "dft", "known_error": "We have no test on magnets, and in our tests on 54 other crystals with direct gaps over 1.2 eV, it missed the refractive index measured below the gap by 3% on average."}, "notes": ["Spin–orbit coupling, which is left out, narrows the band gap by an estimated 0.16 eV, and may move the onsets by as much.", "The onsets share the error of HSE06's gap. In our tests on 44 magnetic insulators of 3d metals, HSE06 missed the measured gap, mostly an edge of absorption, by 0.7 eV on average, and was usually too wide.", "The remaining notes are on the crystal's structure and ground state.", "Few compounds of Pa have been made, so a missing competing phase is likelier than usual.", "In our tests on oxides, the gap in r²SCAN with a U missed measured ones by 0.5 eV on average, and was about as often too wide as too narrow.", "With spin–orbit coupling a gap in r²SCAN+U is usually too narrow, so it needn't be nearer the real one than the gap without.", "r²SCAN+U can choose the wrong magnetic order, or give one to a crystal that really has none."], "caution": "Some of these results are doubtful; see the notes after them.", "values": {"refractive_index_at_long_wavelengths": 2.33, "electronic_permittivity": 5.42, "refractive_index_at_589_nm": 2.63, "refractive_index_at_589_nm_by_polarisation": {"across c": 2.37, "along c": 3.09}, "birefringence_at_long_wavelengths": 0.336, "birefringence_at_589_nm": 0.719, "abbe_number": null, "onset_of_direct_absorption_at_1_per_μm_eV": 2.52, "onset_above_band_gap_eV": 0.15, "onset_of_direct_absorption_at_10_per_μm_eV": 2.58, "direct_absorption_at_589_nm_per_μm": 0, "efficiency_of_an_ideal_solar_cell_0.5_μm_thick_by_direct_absorption_percent": 12.0}, "structure": {"cell": {"a": 6.202, "c": 7.204}, "sites": [["Tl", "1a", 0, 0, 0], ["Tl", "2d", "1/3", "2/3", 0.2581], ["Fe", "2d", "1/3", "2/3", 0.6821], ["Pa", "1b", 0, 0, 0.5], ["O", "6i", 0.1605, 0.8395, 0.6848]], "relaxed_in": "r²SCAN+U (U = 2.5 eV on Fe)", "starting_structure": "a calculated one from the Alexandria database"}, "ground_state": {"method": "r²SCAN+U", "program": "dft", "energy_above_hull_meV_per_atom": 131, "magnetic_order": "antiferromagnetic"}, "notes_on_the_results": {"notes": ["Every transition is moved up by 0.34 eV, which makes the least direct gap 2.44 eV, as in HSE06. The band gap in HSE06 is 2.37 eV, and without phonons nothing is absorbed between the two.", "The transition across r²SCAN+U's least direct gap is weak: its Kane energy 2|p|²/m is 0.15 eV, as a mean over polarisations (0.23 across c and 0.00 along c). The first transition at that point whose mean Kane energy is 1 eV or more lies 2.20 eV higher.", "Some polarisation reaches 1 per μm at 2.45 eV, and at 2.60 eV all of them do, a spread of 0.15 eV. By axis, it is first reached at 2.49 eV across c and 2.53 eV along c.", "Up to 9 eV, the mean ε₂, smoothed by 0.1 eV, has peaks of 6.1 at 2.7 eV and 6.1 at 5.4 eV.", "The mean index rises by 0.8964 from 656 to 486 nm, for an Abbe number of 1.8, which doesn't count, since the crystal absorbs at or near those wavelengths.", "Sunlight (AM1.5G) offers 8.0 mA/cm² above the band gap of 2.37 eV, of which a film 500 nm thick on a mirror, with no reflection at its front, absorbs 6.3 by direct transitions. With only the radiative loss of a perfect absorber with that gap, a film's efficiency would be 12.0%.", "In a magnet one shift for all transitions is crude, and those within an ion's own shell, which colour many such crystals, are missing. If p, d or f levels of Tl and Pa form a band edge, spin–orbit coupling mixes them, which can brighten a weak or forbidden transition, though not one that parity forbids, and can shrink the spread between polarisations. r²SCAN+U misplaces the f levels of Pa, so the transitions from or to them are unreliable.", "The order of its spins splits polarisations that the given structure makes alike, so the spread of the onsets is unsure, and the birefringence may owe something to that order."]}, "run_times": {"this_property": ["HSE06 single point with band energies, 2 runs (24 atoms, 24 k-points, bands at 5 k-points, spin-polarised): 5.6 to 6.8 min each on 32 vCPUs (Intel Xeon).", "PBEsol+U single point, 2 runs (24 atoms, 9 k-points, spin-polarised): 17 to 18 s each on 4 vCPUs (Intel Xeon).", "PBEsol+U search for the lowest filling of the orbitals (24 atoms, 9 k-points, spin-polarised, light settings): 47 s on 4 vCPUs (Intel Xeon).", "r²SCAN+U single point with independent-particle optics, 2 runs (24 atoms, 108 k-points, spin-polarised): 84 s (1 k-point for the optics, 83 empty bands) and 4.3 h (137 empty bands, k·p interpolation between the k-points) on 16 vCPUs (Intel Xeon).", "Together these used 76 vCPU-hours."]}}